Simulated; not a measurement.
{"series": "on hydroxylated monoclinic HfO₂(-111), with 2.3 terminal OH and 2.3 bridging OH per nm²: first SiH₂L₂ binds at O–H and loses L as HL; and in this step H₂O replaces the grafted group's L with OH, releasing HL", "what_changes": "the ligand L", "about": "These values are gathered from the members' own records, and the series may have further members that aren't given here. A pair of members is compared in the methods that have both. The methods disagree on it if two put it in opposite orders, each by more than any stated margin, and it's otherwise too close to tell if one is within that margin. Signs are counted likewise. A percentage is null where the mean size is within the margin. Agreement between methods doesn't show that they're right.", "quantities": [{"quantity": "the barrier from the lowest earlier minimum on the surface to the saddle, in eV", "methods_and_checks": ["Plane-wave PAW DFT on slabs in the DFT code, with no zero-point terms. A learned potential proposed the structures, r²SCAN+rVV10 converged them, and any other method is a single point on those. This sort of step missed our check against measurements. Against 4 measured apparent activation energies, of silanes with silica's OH and of water with Al–CH₃, with zero-point terms added, r²SCAN+rVV10 was off by 0.27 eV on average (31% of their mean size), and too low in 2. On the same structures the error was 0.26 eV (30%) in HSE06-D3(BJ), 0.28 eV (33%) in rev-vdW-DF2, 0.48 eV (56%) in RPBE. Of 5 differences over 0.3 eV between those cases, r²SCAN+rVV10 had the right sign in 3, and was off by 0.45 eV (55%) on average. One reference was measured in supercritical CO₂, and one is our slope through two measured rates. No barrier of a metal precursor, or on a nitride, was checked. As a rough test of energies, one molecule's ligand exchanges in r²SCAN+rVV10 released this share of a whole cycle's measured heat, which includes the film's condensation: 72% for Al₂O₃. RPBE has no dispersion term, so can put a state that dispersion binds, as it does a large adsorbed molecule, far too high. The methods' agreement is therefore also counted without it."], "members": [{"member": "NEt₂", "note": "Its own record lists a doubt. It counts from the gas bound at another site.", "r²SCAN+rVV10": 0.88, "HSE06-D3(BJ)": 0.99, "rev-vdW-DF2": 0.67, "RPBE": 0.39, "ωB97M-V": 0.8}, {"member": "NHtBu", "note": "Its own record lists a doubt. It counts from the gas bound at another site.", "r²SCAN+rVV10": 2.02, "HSE06-D3(BJ)": 2.05, "rev-vdW-DF2": 1.89, "RPBE": 1.93, "ωB97M-V": 2.1}], "agreement": {"margin": 0.03, "all methods but RPBE": {"on_each_member's_sign": {"agree": 2, "disagree": 0}, "on_each_pair's_order": {"agree": 1, "disagree": 0}}, "all methods": {"on_each_member's_sign": {"agree": 2, "disagree": 0}, "on_each_pair's_order": {"agree": 1, "disagree": 0}}, "HSE06-D3(BJ) against r²SCAN+rVV10": {"on_each_member's_sign": {"agree": 2, "disagree": 0}, "on_each_pair's_order": {"agree": 1, "disagree": 0}, "mean_difference": 0.07, "mean_absolute_difference_as_percent_of_the_mean_size": 4.8, "mean_absolute_difference_in_changes_between_members_as_percent_of_their_mean_size": 7.0}, "rev-vdW-DF2 against r²SCAN+rVV10": {"on_each_member's_sign": {"agree": 2, "disagree": 0}, "on_each_pair's_order": {"agree": 1, "disagree": 0}, "mean_difference": -0.17, "mean_absolute_difference_as_percent_of_the_mean_size": 11.7, "mean_absolute_difference_in_changes_between_members_as_percent_of_their_mean_size": 7.0}, "ωB97M-V against r²SCAN+rVV10": {"on_each_member's_sign": {"agree": 2, "disagree": 0}, "on_each_pair's_order": {"agree": 1, "disagree": 0}, "mean_difference": 0.0, "mean_absolute_difference_as_percent_of_the_mean_size": 5.5, "mean_absolute_difference_in_changes_between_members_as_percent_of_their_mean_size": 14.0}, "RPBE against r²SCAN+rVV10": {"on_each_member's_sign": {"agree": 2, "disagree": 0}, "on_each_pair's_order": {"agree": 1, "disagree": 0}, "mean_difference": -0.29, "mean_absolute_difference_as_percent_of_the_mean_size": 20.0, "mean_absolute_difference_in_changes_between_members_as_percent_of_their_mean_size": 35.1}}}, {"quantity": "the largest rise on the whole way from the reactants to the products, any desorption included, in eV", "methods_and_checks": ["Plane-wave PAW DFT on slabs in the DFT code, with no zero-point terms. A learned potential proposed the structures, r²SCAN+rVV10 converged them, and any other method is a single point on those. This sort of step missed our check against measurements. Against 4 measured apparent activation energies, of silanes with silica's OH and of water with Al–CH₃, with zero-point terms added, r²SCAN+rVV10 was off by 0.27 eV on average (31% of their mean size), and too low in 2. On the same structures the error was 0.26 eV (30%) in HSE06-D3(BJ), 0.28 eV (33%) in rev-vdW-DF2, 0.48 eV (56%) in RPBE. Of 5 differences over 0.3 eV between those cases, r²SCAN+rVV10 had the right sign in 3, and was off by 0.45 eV (55%) on average. One reference was measured in supercritical CO₂, and one is our slope through two measured rates. No barrier of a metal precursor, or on a nitride, was checked. As a rough test of energies, one molecule's ligand exchanges in r²SCAN+rVV10 released this share of a whole cycle's measured heat, which includes the film's condensation: 72% for Al₂O₃. RPBE has no dispersion term, so can put a state that dispersion binds, as it does a large adsorbed molecule, far too high. The methods' agreement is therefore also counted without it."], "members": [{"member": "NEt₂", "note": "Its own record lists a doubt. It counts from the gas bound at another site.", "r²SCAN+rVV10": 0.95, "HSE06-D3(BJ)": 1.03, "rev-vdW-DF2": 0.67, "RPBE": 0.39, "ωB97M-V": 0.9}, {"member": "NHtBu", "note": "Its own record lists a doubt. It counts from the gas bound at another site.", "r²SCAN+rVV10": 2.02, "HSE06-D3(BJ)": 2.05, "rev-vdW-DF2": 1.89, "RPBE": 1.93, "ωB97M-V": 2.1}], "agreement": {"margin": 0.03, "all methods but RPBE": {"on_each_member's_sign": {"agree": 2, "disagree": 0}, "on_each_pair's_order": {"agree": 1, "disagree": 0}}, "all methods": {"on_each_member's_sign": {"agree": 2, "disagree": 0}, "on_each_pair's_order": {"agree": 1, "disagree": 0}}, "HSE06-D3(BJ) against r²SCAN+rVV10": {"on_each_member's_sign": {"agree": 2, "disagree": 0}, "on_each_pair's_order": {"agree": 1, "disagree": 0}, "mean_difference": 0.055, "mean_absolute_difference_as_percent_of_the_mean_size": 3.7, "mean_absolute_difference_in_changes_between_members_as_percent_of_their_mean_size": 4.7}, "rev-vdW-DF2 against r²SCAN+rVV10": {"on_each_member's_sign": {"agree": 2, "disagree": 0}, "on_each_pair's_order": {"agree": 1, "disagree": 0}, "mean_difference": -0.205, "mean_absolute_difference_as_percent_of_the_mean_size": 13.8, "mean_absolute_difference_in_changes_between_members_as_percent_of_their_mean_size": 14.0}, "ωB97M-V against r²SCAN+rVV10": {"on_each_member's_sign": {"agree": 2, "disagree": 0}, "on_each_pair's_order": {"agree": 1, "disagree": 0}, "mean_difference": 0.015, "mean_absolute_difference_as_percent_of_the_mean_size": 4.4, "mean_absolute_difference_in_changes_between_members_as_percent_of_their_mean_size": 12.1}, "RPBE against r²SCAN+rVV10": {"on_each_member's_sign": {"agree": 2, "disagree": 0}, "on_each_pair's_order": {"agree": 1, "disagree": 0}, "mean_difference": -0.325, "mean_absolute_difference_as_percent_of_the_mean_size": 21.9, "mean_absolute_difference_in_changes_between_members_as_percent_of_their_mean_size": 43.9}}}, {"quantity": "the saddle's energy from the gas, in eV", "methods_and_checks": ["Plane-wave PAW DFT on slabs in the DFT code, with no zero-point terms. A learned potential proposed the structures, r²SCAN+rVV10 converged them, and any other method is a single point on those. This sort of step missed our check against measurements. Against 4 measured apparent activation energies, of silanes with silica's OH and of water with Al–CH₃, with zero-point terms added, r²SCAN+rVV10 was off by 0.27 eV on average (31% of their mean size), and too low in 2. On the same structures the error was 0.26 eV (30%) in HSE06-D3(BJ), 0.28 eV (33%) in rev-vdW-DF2, 0.48 eV (56%) in RPBE. Of 5 differences over 0.3 eV between those cases, r²SCAN+rVV10 had the right sign in 3, and was off by 0.45 eV (55%) on average. One reference was measured in supercritical CO₂, and one is our slope through two measured rates. No barrier of a metal precursor, or on a nitride, was checked. As a rough test of energies, one molecule's ligand exchanges in r²SCAN+rVV10 released this share of a whole cycle's measured heat, which includes the film's condensation: 72% for Al₂O₃. RPBE has no dispersion term, so can put a state that dispersion binds, as it does a large adsorbed molecule, far too high. The methods' agreement is therefore also counted without it."], "members": [{"member": "NEt₂", "note": "Its own record lists a doubt.", "r²SCAN+rVV10": -0.53, "HSE06-D3(BJ)": -0.38, "rev-vdW-DF2": -0.45, "RPBE": -0.07, "ωB97M-V": -0.48}, {"member": "NHtBu", "note": "Its own record lists a doubt.", "r²SCAN+rVV10": 0.62, "HSE06-D3(BJ)": 0.75, "rev-vdW-DF2": 0.67, "RPBE": 1.25, "ωB97M-V": 0.73}], "agreement": {"margin": 0.03, "all methods but RPBE": {"on_each_member's_sign": {"agree": 2, "disagree": 0}, "on_each_pair's_order": {"agree": 1, "disagree": 0}}, "all methods": {"on_each_member's_sign": {"agree": 2, "disagree": 0}, "on_each_pair's_order": {"agree": 1, "disagree": 0}}, "HSE06-D3(BJ) against r²SCAN+rVV10": {"on_each_member's_sign": {"agree": 2, "disagree": 0}, "on_each_pair's_order": {"agree": 1, "disagree": 0}, "mean_difference": 0.14, "mean_absolute_difference_as_percent_of_the_mean_size": 24.3, "mean_absolute_difference_in_changes_between_members_as_percent_of_their_mean_size": 1.7}, "rev-vdW-DF2 against r²SCAN+rVV10": {"on_each_member's_sign": {"agree": 2, "disagree": 0}, "on_each_pair's_order": {"agree": 1, "disagree": 0}, "mean_difference": 0.065, "mean_absolute_difference_as_percent_of_the_mean_size": 11.3, "mean_absolute_difference_in_changes_between_members_as_percent_of_their_mean_size": 2.6}, "ωB97M-V against r²SCAN+rVV10": {"on_each_member's_sign": {"agree": 2, "disagree": 0}, "on_each_pair's_order": {"agree": 1, "disagree": 0}, "mean_difference": 0.08, "mean_absolute_difference_as_percent_of_the_mean_size": 13.9, "mean_absolute_difference_in_changes_between_members_as_percent_of_their_mean_size": 5.2}, "RPBE against r²SCAN+rVV10": {"on_each_member's_sign": {"agree": 2, "disagree": 0}, "on_each_pair's_order": {"agree": 1, "disagree": 0}, "mean_difference": 0.545, "mean_absolute_difference_as_percent_of_the_mean_size": 94.8, "mean_absolute_difference_in_changes_between_members_as_percent_of_their_mean_size": 14.8}}}, {"quantity": "the adsorption energy, in eV", "methods_and_checks": ["Plane-wave PAW DFT on slabs in the DFT code, with no zero-point terms. A learned potential proposed the structures, r²SCAN+rVV10 converged them, and any other method is a single point on those. This sort of step missed our check against measurements. Against 4 measured apparent activation energies, of silanes with silica's OH and of water with Al–CH₃, with zero-point terms added, r²SCAN+rVV10 was off by 0.27 eV on average (31% of their mean size), and too low in 2. On the same structures the error was 0.26 eV (30%) in HSE06-D3(BJ), 0.28 eV (33%) in rev-vdW-DF2, 0.48 eV (56%) in RPBE. Of 5 differences over 0.3 eV between those cases, r²SCAN+rVV10 had the right sign in 3, and was off by 0.45 eV (55%) on average. One reference was measured in supercritical CO₂, and one is our slope through two measured rates. No barrier of a metal precursor, or on a nitride, was checked. As a rough test of energies, one molecule's ligand exchanges in r²SCAN+rVV10 released this share of a whole cycle's measured heat, which includes the film's condensation: 72% for Al₂O₃. RPBE has no dispersion term, so can put a state that dispersion binds, as it does a large adsorbed molecule, far too high. The methods' agreement is therefore also counted without it."], "members": [{"member": "NEt₂", "note": "Its own record lists a doubt.", "r²SCAN+rVV10": -1.4, "HSE06-D3(BJ)": -1.36, "rev-vdW-DF2": -1.12, "RPBE": -0.46, "ωB97M-V": -1.28}, {"member": "NHtBu", "note": "Its own record lists a doubt.", "r²SCAN+rVV10": -1.4, "HSE06-D3(BJ)": -1.3, "rev-vdW-DF2": -1.22, "RPBE": -0.67, "ωB97M-V": -1.37}], "agreement": {"margin": 0.03, "all methods but RPBE": {"on_each_member's_sign": {"agree": 2, "disagree": 0}, "on_each_pair's_order": {"agree": 0, "disagree": 1}}, "all methods": {"on_each_member's_sign": {"agree": 2, "disagree": 0}, "on_each_pair's_order": {"agree": 0, "disagree": 1}}, "HSE06-D3(BJ) against r²SCAN+rVV10": {"on_each_member's_sign": {"agree": 2, "disagree": 0}, "on_each_pair's_order": {"agree": 0, "disagree": 0, "too_close_to_tell": 1}, "mean_difference": 0.07, "mean_absolute_difference_as_percent_of_the_mean_size": 5.0, "mean_absolute_difference_in_changes_between_members_as_percent_of_their_mean_size": null}, "rev-vdW-DF2 against r²SCAN+rVV10": {"on_each_member's_sign": {"agree": 2, "disagree": 0}, "on_each_pair's_order": {"agree": 0, "disagree": 0, "too_close_to_tell": 1}, "mean_difference": 0.23, "mean_absolute_difference_as_percent_of_the_mean_size": 16.4, "mean_absolute_difference_in_changes_between_members_as_percent_of_their_mean_size": null}, "ωB97M-V against r²SCAN+rVV10": {"on_each_member's_sign": {"agree": 2, "disagree": 0}, "on_each_pair's_order": {"agree": 0, "disagree": 0, "too_close_to_tell": 1}, "mean_difference": 0.075, "mean_absolute_difference_as_percent_of_the_mean_size": 5.4, "mean_absolute_difference_in_changes_between_members_as_percent_of_their_mean_size": null}, "RPBE against r²SCAN+rVV10": {"on_each_member's_sign": {"agree": 2, "disagree": 0}, "on_each_pair's_order": {"agree": 0, "disagree": 0, "too_close_to_tell": 1}, "mean_difference": 0.835, "mean_absolute_difference_as_percent_of_the_mean_size": 59.6, "mean_absolute_difference_in_changes_between_members_as_percent_of_their_mean_size": null}}}, {"quantity": "the reaction energy, in eV", "methods_and_checks": ["Plane-wave PAW DFT on slabs in the DFT code, with no zero-point terms. A learned potential proposed the structures, r²SCAN+rVV10 converged them, and any other method is a single point on those. This sort of step missed our check against measurements. Against 4 measured apparent activation energies, of silanes with silica's OH and of water with Al–CH₃, with zero-point terms added, r²SCAN+rVV10 was off by 0.27 eV on average (31% of their mean size), and too low in 2. On the same structures the error was 0.26 eV (30%) in HSE06-D3(BJ), 0.28 eV (33%) in rev-vdW-DF2, 0.48 eV (56%) in RPBE. Of 5 differences over 0.3 eV between those cases, r²SCAN+rVV10 had the right sign in 3, and was off by 0.45 eV (55%) on average. One reference was measured in supercritical CO₂, and one is our slope through two measured rates. No barrier of a metal precursor, or on a nitride, was checked. As a rough test of energies, one molecule's ligand exchanges in r²SCAN+rVV10 released this share of a whole cycle's measured heat, which includes the film's condensation: 72% for Al₂O₃. RPBE has no dispersion term, so can put a state that dispersion binds, as it does a large adsorbed molecule, far too high. The methods' agreement is therefore also counted without it."], "members": [{"member": "NEt₂", "note": "Its own record lists a doubt. In RPBE another of its products lies lower.", "r²SCAN+rVV10": -0.7, "HSE06-D3(BJ)": -0.62, "rev-vdW-DF2": -0.56, "RPBE": -1.23, "ωB97M-V": -0.52}, {"member": "NHtBu", "note": "Its own record lists a doubt.", "r²SCAN+rVV10": -0.53, "HSE06-D3(BJ)": -0.32, "rev-vdW-DF2": -0.51, "RPBE": -1.11, "ωB97M-V": -0.48}], "agreement": {"margin": 0.03, "all methods but RPBE": {"on_each_member's_sign": {"agree": 2, "disagree": 0}, "on_each_pair's_order": {"agree": 1, "disagree": 0}}, "all methods": {"on_each_member's_sign": {"agree": 2, "disagree": 0}, "on_each_pair's_order": {"agree": 1, "disagree": 0}}, "HSE06-D3(BJ) against r²SCAN+rVV10": {"on_each_member's_sign": {"agree": 2, "disagree": 0}, "on_each_pair's_order": {"agree": 1, "disagree": 0}, "mean_difference": 0.145, "mean_absolute_difference_as_percent_of_the_mean_size": 23.6, "mean_absolute_difference_in_changes_between_members_as_percent_of_their_mean_size": 76.5}, "rev-vdW-DF2 against r²SCAN+rVV10": {"on_each_member's_sign": {"agree": 2, "disagree": 0}, "on_each_pair's_order": {"agree": 1, "disagree": 0}, "mean_difference": 0.08, "mean_absolute_difference_as_percent_of_the_mean_size": 13.0, "mean_absolute_difference_in_changes_between_members_as_percent_of_their_mean_size": 70.6}, "ωB97M-V against r²SCAN+rVV10": {"on_each_member's_sign": {"agree": 2, "disagree": 0}, "on_each_pair's_order": {"agree": 1, "disagree": 0}, "mean_difference": 0.115, "mean_absolute_difference_as_percent_of_the_mean_size": 18.7, "mean_absolute_difference_in_changes_between_members_as_percent_of_their_mean_size": 76.5}, "RPBE against r²SCAN+rVV10": {"on_each_member's_sign": {"agree": 2, "disagree": 0}, "on_each_pair's_order": {"agree": 1, "disagree": 0}, "mean_difference": -0.555, "mean_absolute_difference_as_percent_of_the_mean_size": 90.2, "mean_absolute_difference_in_changes_between_members_as_percent_of_their_mean_size": 29.4}}}]}